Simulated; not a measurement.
{"formula": "NiPt5", "space_group": "C2/m", "property": "relaxed structure and formation energy", "method": {"name": "r²SCAN", "program": "dft", "known_error": "On magnetic metals in our tests, it missed measured formation enthalpies by 0.08 eV per atom and volumes by 2% on average. Its competing phases and elements may have used one too. Put on one zero, their energies agreed within 0.13 meV per atom in nine of ten, but about one magnetic run in fifty ended in another state."}, "notes": ["A learned potential took the relaxation's first steps, and DFT finished it. No distortion of lower symmetry was looked for, except any that an order of spins or orbitals brings, so the crystal may be unstable against one.", "The values with spin–orbit coupling rest on a further run, with no atom moved and the spins started along c. All the others leave it out.", "The hull is built from a list of measured and predicted phases of these elements, in the same method. Most of those were relaxed by a learned potential and then loosely by DFT, which in a few left the potential's cell as it was.", "In our tests the cohesive energies of 22 transition metals missed by 0.4 eV per atom on average, and a compound carries its elements' errors in proportion.", "The states at the Fermi level are averaged over about 0.1 eV.", "A label such as Pt1 counts that element's sites, in the structure's order.", "The formation energy is relative to ferromagnetic fcc Ni and fcc Pt.", "r²SCAN can give a metal moments that are too large, or that the real one lacks, and can choose the wrong order."], "caution": "Some of these results are doubtful; see the notes after them.", "structure": {"cell": {"a": 12.042, "b": 2.758, "c": 5.493, "beta": 103.8}, "sites": [["Ni", "2a", 0, 0, 0], ["Pt", "2c", 0, 0, 0.5], ["Pt", "4i", 0.3339, 0, 0.1669], ["Pt", "4i", 0.3417, 0, 0.6783]], "relaxed_in": "r²SCAN", "before_relaxation": {"source": "a calculated one from the Alexandria database", "space_group": "C2/m", "cell": {"a": 11.996, "b": 2.768, "c": 5.593, "beta": 103.48}, "sites": [["Ni", "2a", 0, 0, 0], ["Pt", "2c", 0, 0, 0.5], ["Pt", "4i", 0.3369, 0, 0.1637], ["Pt", "4i", 0.3381, 0, 0.6749]]}}, "values": {"formation_energy_eV_per_atom": -0.068, "energy_above_hull_meV_per_atom": 2, "cohesive_energy_eV_per_atom": 5.58, "band_gap_eV": 0.0, "states_at_fermi_level_per_eV_per_atom": 0.9, "unenhanced_sommerfeld_coefficient_mJ_per_K2_per_mol_of_atoms": 2.13, "density_g_per_cm3": 19.39, "volume_Å3_per_atom": 14.76, "magnetic_order": "ferromagnetic", "kind_of_order_is_decided_in_this_method": false, "net_moment_μB_per_formula_unit": 2.76, "formation_energy_with_spin_orbit_eV_per_atom": -0.059, "band_gap_with_spin_orbit_eV": 0.0, "states_at_fermi_level_with_spin_orbit_per_eV_per_atom": 0.95, "dimensions_of_bonding": 3, "is_polar": false, "nearest_neighbours_Å": {"Ni–Pt": 2.66, "Pt–Pt": 2.71}, "neighbours": {"Ni": "10 Pt (4 at 2.66, 2 at 2.75 and 4 at 2.76 Å) and 2 Ni at 2.76 Å [cuboctahedron]", "Pt1": "10 Pt (4 at 2.72, 4 at 2.74 and 2 at 2.76 Å) and 2 Ni at 2.75 Å [cuboctahedron]", "Pt2": "10 Pt at 2.71 to 2.82 Å and 2 Ni at 2.76 Å [cuboctahedron]", "Pt3": "2 Ni at 2.66 Å and 10 Pt at 2.71 to 2.92 Å [cuboctahedron]"}, "lowest_mixture_of_other_formulas": [{"formula": "Ni2Pt7", "space_group": "P-31m", "share_of_atoms": 0.75, "formation_energy_eV_per_atom": -0.093, "structure_is_from": "Alexandria"}, {"formula": "Pt", "share_of_atoms": 0.25}], "energy_above_that_mixture_meV_per_atom": 2}, "notes_on_the_results": {"notes": ["Another structure of this formula, one from Alexandria in space group Cmmm, lies 2 meV per atom below the crystal, which counts as a tie, and has nearly the same volume.", "The magnetic order is undecided, since the lowest states are too close to rank with confidence."]}, "run_times": {"relaxation_and_ground_state": ["The learned potential PET-OMat, first guess at the structure, which DFT may not use (6 atoms): 13 s on 4 vCPUs (AMD EPYC).", "r²SCAN single point, 4 runs (6 atoms): from 13 s (108 k-points, spin-polarised) to 38 s (560 k-points, spin-polarised, light settings) on 4 vCPUs (AMD EPYC), summing to 1.8 min.", "r²SCAN single point, 13 runs (spin-polarised): from 12 s (6 atoms, 600 k-points, light settings) to 84 s (24 atoms, 160 k-points, light settings) on 16 vCPUs (AMD EPYC), summing to 7.3 min.", "r²SCAN relaxation, 4 runs (spin-polarised): from 19 s (12 atoms, 216 k-points, 5 steps) to 52 s (12 atoms, 486 k-points, 5 steps) on 16 vCPUs (AMD EPYC), summing to 2.1 min.", "r²SCAN single point (6 atoms, 525 k-points, spin-polarised, light settings): 55 s on 4 vCPUs (AMD EPYC).", "r²SCAN single point with band energies (6 atoms, 972 k-points, bands at 614 k-points, spin-polarised): 33 s on 16 vCPUs (AMD EPYC).", "r²SCAN single point with density of states (6 atoms, 270 k-points, 2,160-point k-mesh for the density of states, spin-polarised): 13 s on 16 vCPUs (AMD EPYC).", "r²SCAN+SOC single point with density of states (6 atoms, 270 k-points, 2,160-point k-mesh for the density of states): 2.3 min on 16 vCPUs (AMD EPYC).", "Together these used 3.5 vCPU-hours."]}}